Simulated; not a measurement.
{"formula": "Mg3TaPd12", "space_group": "P4/mmm", "property": "electric field gradients and quadrupole couplings", "method": {"name": "r²SCAN", "program": "our DFT code", "known_error": "In our tests on 74 crystals, 83 quadrupole couplings of various elements lay typically 10% from the measured ones, and within 25% four times in five, though small ones can be far off."}, "notes": ["The gradients are for atoms at rest. Vzz is the tensor's principal value of largest size. A coupling is the size of eQVzz/h, for the isotope's tabulated quadrupole moment Q (Stone, IAEA, INDC(NDS)-0833, 2021). A site's number counts its element's sites in the structure's order.", "Spin–orbit coupling is left out, which can move the gradients at and beside Ta. In our tests it moved some heavy elements' by next to nothing, and Bi's in Bi₂Se₃ by over half."], "caution": "Some of these results are doubtful; see the notes after them.", "structure": {"cell": {"a": 3.929, "c": 15.761}, "sites": [["Mg", "1a", 0, 0, 0], ["Mg", "2g", 0, 0, 0.2484], ["Ta", "1b", 0, 0, 0.5], ["Pd", "1c", 0.5, 0.5, 0], ["Pd", "1d", 0.5, 0.5, 0.5], ["Pd", "2h", 0.5, 0.5, 0.252], ["Pd", "4i", 0, 0.5, 0.125], ["Pd", "4i", 0, 0.5, 0.3792]], "relaxed_in": "r²SCAN", "starting_structure": "a calculated one from the Alexandria database"}, "values": {"sites": {"Mg1": {"Vzz_1e21_V_per_m2": 0.06, "asymmetry": 0.0, "Vzz_axis": "along c", "isotope": "25Mg", "quadrupole_coupling_size_MHz": 0.303, "highest_NQR_line_MHz": 0.091}, "Mg2": {"Vzz_1e21_V_per_m2": 0.2, "asymmetry": 0.0, "Vzz_axis": "along c", "isotope": "25Mg", "quadrupole_coupling_size_MHz": 0.959, "highest_NQR_line_MHz": 0.288}, "Ta": {"Vzz_1e21_V_per_m2": -1.9, "asymmetry": 0.0, "isotope": "181Ta", "quadrupole_coupling_size_MHz": 146, "highest_NQR_line_MHz": 31.2}, "Pd1": {"Vzz_1e21_V_per_m2": -3.26, "asymmetry": 0.0, "isotope": "105Pd", "quadrupole_coupling_size_MHz": 52.0, "highest_NQR_line_MHz": 15.6}, "Pd2": {"Vzz_1e21_V_per_m2": -8.64, "asymmetry": 0.0, "isotope": "105Pd", "quadrupole_coupling_size_MHz": 138, "highest_NQR_line_MHz": 41.4}, "Pd3": {"Vzz_1e21_V_per_m2": -3.89, "asymmetry": 0.0, "isotope": "105Pd", "quadrupole_coupling_size_MHz": 62.1, "highest_NQR_line_MHz": 18.6}, "Pd4": {"Vzz_1e21_V_per_m2": -3.11, "asymmetry": 0.88, "isotope": "105Pd", "quadrupole_coupling_size_MHz": 49.7, "highest_NQR_line_MHz": 13.4}, "Pd5": {"Vzz_1e21_V_per_m2": -7.51, "asymmetry": 0.11, "isotope": "105Pd", "quadrupole_coupling_size_MHz": 120, "highest_NQR_line_MHz": 35.9}}}, "ground_state": {"method": "r²SCAN", "program": "our DFT code", "energy_above_hull_meV_per_atom": 19, "magnetic_order": "none"}, "notes_on_the_results": {"notes": ["The gradient at Pd1, Pd2, Pd3, Pd4 and Pd5 is what is left of large parts that cancel. In our repeats of gradients over 0.3 × 10²¹ V/m² that passed our other checks, our DFT code's and VASP's sizes differed by over a quarter at 3 of 36 sites of Pd and 12 of 55 of Pt.", "At Ta, Pd1, Pd2, Pd3, Pd4 and Pd5, a coarser mesh of k-points may change the gradient by up to a quarter, or by 0.04 × 10²¹ V/m² where it is small.", "Where the asymmetry is near 1, Vzz's sign and axis say little."]}, "run_times": {"this_property": ["Our DFT code, r²SCAN single point with electric field gradients (16 atoms, 768 k-points): 30 s on 16 vCPUs (Intel Xeon).", "Our DFT code, r²SCAN single point with electric field gradients (16 atoms, 392 k-points): 57 s on 4 vCPUs (Intel Xeon).", "Together these used 12 vCPU-minutes."]}}